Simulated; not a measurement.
{"pair": "Zn–Ta", "atomic_numbers": [30, 73], "series": ["Short-range repulsion between Zn and another atom", "Short-range repulsion between Ta and another atom"], "about": "The energy of two neutral atoms as they're pushed together, over that of the separate atoms in the same method. It sets how an ion scatters and slows in plasma etching, sputtering and implantation. Each value is that of the lowest electronic state found with the nuclei at rest. A real collision can be too fast to stay in that state, and can eject electrons, and in a solid the neighbours change the last few eV.", "method": "All-electron calculations in PySCF, spin-unrestricted, with scalar relativity (spin-free X2C), Gaussian nuclei, density fitting and no spin–orbit coupling. The basis is Dyall's uncontracted all-electron triple-zeta one, to which we added even-tempered diffuse functions, and d and f functions in its gaps. It has no counterpoise correction. Of the functionals, r²SCAN is the main one, and only ωB97M-V has a term for dispersion.", "search": "At each distance r²SCAN searched the spins and the numbers of filled σ, π, δ and φ orbitals, in the like double-zeta basis, with real orbitals and the symmetry C2v. It moved one electron at a time, tried the neighbouring distances' configurations and orbitals, and tried opposite spins on the two atoms. The other methods ranked up to twelve of its configurations within 2 eV of its lowest, in that basis. Its own lowest few and each of theirs were then run in the triple-zeta basis, where each method gives its lowest. They all start from r²SCAN's orbitals, so they can miss a state that it puts higher or lacks, as where Hartree–Fock would part the two spins further, or slide into another of the same symmetry. No solution's stability was tested, so one may be a saddle point, and too high. For each free atom, up to eight within 2 eV were run in every method. A d-block atom was also run from every high-spin filling of its s and d orbitals, and of their hybrids. Under about 100 eV, Hartree–Fock then made a like search of its own for the pair, and gives the lower of its two results. MP2 and CCSD(T) weren't run on that search's states.", "correlated_methods": "CCSD(T) is unrestricted MP2 in the triple-zeta basis, plus the difference between CCSD(T) and MP2 in the double-zeta one, without its highest empty orbitals. For the pair it's the lowest over the configurations that are lowest in r²SCAN, ωB97M-V or MP2. A run with an amplitude over 0.6 has broken down, and isn't counted, for the pair or for an atom. CCSD(T) also needs the same Hartree–Fock determinant in both bases. So under 100 eV it isn't given where a jump in the difference between their MP2 correlation energies suggests otherwise, as at about 0.2% of points. MP2 and CCSD(T) correlate the outer 37 of the 103 electrons, and are given only at distances where a gap still lies between those and the rest. In MP2 tests of four heavy pairs that freeze shallow shells, that raised the repulsion by up to 4% at 20 to 110 eV, and by up to 16% at a few eV.", "formulas": "ZBL, Kr–C and Molière aren't calculations of this pair. They're the general screened Coulomb formulas that simulators of sputtering and implantation use, with the last two on Firsov's screening length, as in SDTrimSP's manual (Mutzke et al., report IPP 2019-02).", "numerical_checks": "A sample of 89 pairs was searched again, about twice as widely. Atoms with open d shells are the hardest to search, and there is one such atom in 39 of those pairs, and two in 14. Of the sample's 1845 distances, the second search was over 0.05 eV lower at 5 (at worst by 0.08 eV, for Mg–La at 2.2 Å, or 4% of its energy of 2.11 eV), and the first at 4 (at worst by 0.12 eV, for Br–Zr at 2 Å, or 7.1% of its energy of -1.67 eV). At 24 test geometries of 12 pairs, a much finer grid, exact integrals on the same density, and dropping fewer nearly dependent functions each moved r²SCAN's repulsion by at most 0.004 eV, and at most 0.7%.", "lab_check": "This sort of pair hasn't been checked against measurements, which we have only for pairs of noble gases. Pairs of noble gases missed our check against 26 curves of 14 pairs, which were fitted to the scattering of fast beams between 1954 and 1974, and mostly come from one review (Leonas, Sov. Phys. Usp. 15, 266 (1973)). At the middles of those curves, from 0.4 to 78 eV, r²SCAN's closest approach is off by a mean 5.4% (the mark was 5%, the signed mean is +3.7% and the worst 13%), CCSD(T)'s by 5.4% and the ZBL formula's by 9.7%. In its changes between pairs, of a mean 0.61 Å, r²SCAN is off by 21% (the mark was a third), with the right sign in 219 of the 222 over 0.1 Å.", "doubts": ["All the methods lack spin–orbit coupling, which is strong in Ta. In rough tests of six pairs with W, Pt, Pb or Bi (smeared r²SCAN without spin, in the double-zeta basis), it raised the repulsion by 8 to 48% at 2 to 5 eV, and moved it by up to 5% near 35 eV, and by at most 0.6% over 200 eV. So the last few eV are probably too low, and the free atom's spin needn't be the real one's."], "free_atoms_in_r²SCAN": {"Zn": {"spin": 0, "highest_filled_level_eV": -6.22}, "Ta": {"spin": 3, "highest_filled_level_eV": -4.72}}, "energies_eV": [{"distance_Å": 0.35, "r²SCAN": 7719.1, "LDA": 7703.7, "PBE0": 7714.7, "ωB97M-V": 7719.3, "Hartree–Fock": 7716.3, "ZBL": 8541.6, "Kr–C": 7835.3, "Molière": 8837.1}, {"distance_Å": 0.4, "r²SCAN": 5197.6, "LDA": 5185.7, "PBE0": 5194.6, "ωB97M-V": 5198.1, "Hartree–Fock": 5195.1, "ZBL": 5898.7, "Kr–C": 5371.4, "Molière": 6335.1}, {"distance_Å": 0.45, "r²SCAN": 3629.2, "LDA": 3619.6, "PBE0": 3627.2, "ωB97M-V": 3630.3, "Hartree–Fock": 3628.3, "ZBL": 4188.2, "Kr–C": 3780.8, "Molière": 4639.2}, {"distance_Å": 0.5, "r²SCAN": 2603.2, "LDA": 2595.4, "PBE0": 2601.9, "ωB97M-V": 2604.6, "Hartree–Fock": 2603.1, "ZBL": 3041.5, "Kr–C": 2720.1, "Molière": 3450.9}, {"distance_Å": 0.6, "r²SCAN": 1389.8, "LDA": 1384.3, "PBE0": 1389.7, "ωB97M-V": 1392.1, "Hartree–Fock": 1392.5, "ZBL": 1690.4, "Kr–C": 1483.5, "Molière": 1973.9}, {"distance_Å": 0.7, "r²SCAN": 754.3, "LDA": 750.8, "PBE0": 754.7, "ωB97M-V": 756.3, "Hartree–Fock": 755.6, "ZBL": 990.3, "Kr–C": 853.1, "Molière": 1164.4}, {"distance_Å": 0.8, "r²SCAN": 428.9, "LDA": 426.4, "PBE0": 429.4, "ωB97M-V": 430.7, "Hartree–Fock": 429.9, "MP2": 427.4, "CCSD(T)": 428.5, "ZBL": 603.3, "Kr–C": 509.9, "Molière": 701.8}, {"distance_Å": 0.9, "r²SCAN": 255.8, "LDA": 253.8, "PBE0": 256.4, "ωB97M-V": 257.5, "Hartree–Fock": 257.1, "MP2": 254.2, "CCSD(T)": 255.5, "ZBL": 379.1, "Kr–C": 313.4, "Molière": 429.9}, {"distance_Å": 1.0, "r²SCAN": 157.3, "LDA": 155.5, "PBE0": 158.0, "ωB97M-V": 158.9, "Hartree–Fock": 159.4, "MP2": 156.1, "CCSD(T)": 157.4, "ZBL": 244.4, "Kr–C": 196.7, "Molière": 266.6}, {"distance_Å": 1.1, "r²SCAN": 98.48, "LDA": 96.8, "PBE0": 99.18, "ωB97M-V": 100.0, "Hartree–Fock": 101.2, "MP2": 97.51, "CCSD(T)": 98.92, "ZBL": 161.1, "Kr–C": 125.3, "Molière": 167.0}, {"distance_Å": 1.2, "r²SCAN": 62.46, "LDA": 60.95, "PBE0": 63.19, "ωB97M-V": 63.94, "Hartree–Fock": 65.52, "MP2": 61.78, "CCSD(T)": 63.15, "ZBL": 108.4, "Kr–C": 80.84, "Molière": 105.5}, {"distance_Å": 1.3, "r²SCAN": 40.17, "LDA": 38.85, "PBE0": 40.92, "ωB97M-V": 41.63, "Hartree–Fock": 43.34, "MP2": 39.82, "CCSD(T)": 41.04, "ZBL": 74.27, "Kr–C": 52.62, "Molière": 67.11}, {"distance_Å": 1.4, "r²SCAN": 26.2, "LDA": 25.04, "PBE0": 26.93, "ωB97M-V": 27.63, "Hartree–Fock": 29.31, "MP2": 26.15, "CCSD(T)": 27.2, "ZBL": 51.73, "Kr–C": 34.51, "Molière": 42.94}, {"distance_Å": 1.5, "r²SCAN": 17.25, "LDA": 16.23, "PBE0": 17.95, "ωB97M-V": 18.66, "Hartree–Fock": 20.24, "MP2": 17.45, "CCSD(T)": 18.34, "ZBL": 36.58, "Kr–C": 22.77, "Molière": 27.62}, {"distance_Å": 1.6, "r²SCAN": 11.38, "LDA": 10.48, "PBE0": 12.03, "ωB97M-V": 12.75, "Hartree–Fock": 14.2, "MP2": 11.73, "CCSD(T)": 12.5, "ZBL": 26.23, "Kr–C": 15.1, "Molière": 17.84}, {"distance_Å": 1.8, "r²SCAN": 4.762, "LDA": 4.065, "PBE0": 5.279, "ωB97M-V": 6.011, "Hartree–Fock": 7.084, "MP2": 5.216, "CCSD(T)": 5.843, "ZBL": 13.97, "Kr–C": 6.725, "Molière": 7.533}, {"distance_Å": 2.0, "r²SCAN": 1.673, "LDA": 1.135, "PBE0": 2.071, "ωB97M-V": 2.565, "Hartree–Fock": 3.313, "MP2": 2.185, "CCSD(T)": 2.54, "ZBL": 7.741, "Kr–C": 3.034, "Molière": 3.219}, {"distance_Å": 2.2, "r²SCAN": 0.172, "LDA": -0.183, "PBE0": 0.522, "ωB97M-V": 0.939, "Hartree–Fock": 1.47, "MP2": 0.693, "CCSD(T)": 0.913, "ZBL": 4.42, "Kr–C": 1.383, "Molière": 1.39}, {"distance_Å": 2.4, "r²SCAN": -0.432, "LDA": -0.723, "PBE0": -0.13, "ωB97M-V": 0.216, "Hartree–Fock": 0.619, "MP2": 0.125, "CCSD(T)": 0.194, "ZBL": 2.582, "Kr–C": 0.636, "Molière": 0.605}, {"distance_Å": 2.6, "r²SCAN": -0.581, "LDA": -0.851, "PBE0": -0.31, "ωB97M-V": -0.078, "Hartree–Fock": 0.263, "MP2": -0.052, "CCSD(T)": -0.113, "ZBL": 1.534, "Kr–C": 0.294, "Molière": 0.265}], "closest_approach": {"about": "The turning point of a head-on collision with that energy in the centre-of-mass frame, by interpolating each method's energies.", "values": [{"energy_eV": 1, "distance_Å": {"r²SCAN": 2.07, "LDA": 2.015, "PBE0": 2.119, "ωB97M-V": 2.189, "Hartree–Fock": 2.29, "MP2": 2.142, "CCSD(T)": 2.184, "ZBL": 2.768, "Kr–C": 2.283, "Molière": 2.279}, "formulas'_errors_in_%_of_r²SCAN's_distance": {"ZBL": 33.7, "Kr–C": 10.3, "Molière": 10.1}, "of_the_methods_but_Hartree–Fock": {"spread_in_%_of_r²SCAN's_distance": 8.4, "against_ZBL": "all stop the atoms closer together"}}, {"energy_eV": 3, "distance_Å": {"r²SCAN": 1.896, "LDA": 1.856, "PBE0": 1.926, "ωB97M-V": 1.965, "Hartree–Fock": 2.025, "MP2": 1.931, "CCSD(T)": 1.962, "ZBL": 2.343, "Kr–C": 2.003, "Molière": 2.017}, "formulas'_errors_in_%_of_r²SCAN's_distance": {"ZBL": 23.6, "Kr–C": 5.6, "Molière": 6.4}, "of_the_methods_but_Hartree–Fock": {"spread_in_%_of_r²SCAN's_distance": 5.8, "against_ZBL": "all stop the atoms closer together"}}, {"energy_eV": 10, "distance_Å": {"r²SCAN": 1.63, "LDA": 1.611, "PBE0": 1.646, "ωB97M-V": 1.665, "Hartree–Fock": 1.701, "MP2": 1.64, "CCSD(T)": 1.659, "ZBL": 1.912, "Kr–C": 1.701, "Molière": 1.734}, "formulas'_errors_in_%_of_r²SCAN's_distance": {"ZBL": 17.3, "Kr–C": 4.4, "Molière": 6.3}, "of_the_methods_but_Hartree–Fock": {"spread_in_%_of_r²SCAN's_distance": 3.3, "against_ZBL": "all stop the atoms closer together"}}, {"energy_eV": 30, "distance_Å": {"r²SCAN": 1.368, "LDA": 1.359, "PBE0": 1.374, "ωB97M-V": 1.38, "Hartree–Fock": 1.394, "MP2": 1.367, "CCSD(T)": 1.376, "ZBL": 1.559, "Kr–C": 1.434, "Molière": 1.481}, "formulas'_errors_in_%_of_r²SCAN's_distance": {"ZBL": 14.0, "Kr–C": 4.8, "Molière": 8.3}, "of_the_methods_but_Hartree–Fock": {"spread_in_%_of_r²SCAN's_distance": 1.5, "against_ZBL": "all stop the atoms closer together"}}, {"energy_eV": 100, "distance_Å": {"r²SCAN": 1.097, "LDA": 1.093, "PBE0": 1.098, "ωB97M-V": 1.1, "Hartree–Fock": 1.103, "MP2": 1.095, "CCSD(T)": 1.098, "ZBL": 1.221, "Kr–C": 1.151, "Molière": 1.212}, "formulas'_errors_in_%_of_r²SCAN's_distance": {"ZBL": 11.3, "Kr–C": 5.0, "Molière": 10.5}, "of_the_methods_but_Hartree–Fock": {"spread_in_%_of_r²SCAN's_distance": 0.6, "against_ZBL": "all stop the atoms closer together"}}, {"energy_eV": 300, "distance_Å": {"r²SCAN": 0.868, "LDA": 0.867, "PBE0": 0.869, "ωB97M-V": 0.87, "Hartree–Fock": 0.869, "MP2": 0.867, "CCSD(T)": 0.868, "ZBL": 0.953, "Kr–C": 0.909, "Molière": 0.975}, "formulas'_errors_in_%_of_r²SCAN's_distance": {"ZBL": 9.7, "Kr–C": 4.7, "Molière": 12.3}, "of_the_methods_but_Hartree–Fock": {"spread_in_%_of_r²SCAN's_distance": 0.3, "against_ZBL": "all stop the atoms closer together"}}, {"energy_eV": 1000, "distance_Å": {"r²SCAN": 0.653, "LDA": 0.652, "PBE0": 0.653, "ωB97M-V": 0.654, "Hartree–Fock": 0.653, "ZBL": 0.698, "Kr–C": 0.67, "Molière": 0.73}, "formulas'_errors_in_%_of_r²SCAN's_distance": {"ZBL": 6.9, "Kr–C": 2.6, "Molière": 11.7}, "of_the_methods_but_Hartree–Fock": {"spread_in_%_of_r²SCAN's_distance": 0.2, "against_ZBL": "all stop the atoms closer together"}}, {"energy_eV": 3000, "distance_Å": {"r²SCAN": 0.4784, "LDA": 0.4779, "PBE0": 0.4783, "ωB97M-V": 0.4784, "Hartree–Fock": 0.4783, "ZBL": 0.502, "Kr–C": 0.4848, "Molière": 0.524}, "formulas'_errors_in_%_of_r²SCAN's_distance": {"ZBL": 5.0, "Kr–C": 1.3, "Molière": 9.6}, "of_the_methods_but_Hartree–Fock": {"spread_in_%_of_r²SCAN's_distance": 0.1, "against_ZBL": "all stop the atoms closer together"}}]}, "momentum_transfer_cross_section": {"about": "The classical scattering integral of 1 − cos θ over the impact area, at that energy in the centre-of-mass frame, by our own quadrature. A calculated curve counts only where it's positive, so the pair's attraction is left out. The nuclear stopping is the energy that the moving atom loses to one at rest, integrated over the impact area, and so is that area times half its loss in a head-on collision. It's for the elements' mean masses, and leaves out electronic stopping.", "values": [{"energy_eV": 100, "area_Å²": {"r²SCAN": 4.33, "LDA": 4.29, "PBE0": 4.34, "ωB97M-V": 4.36, "Hartree–Fock": 4.39, "MP2": 4.3, "CCSD(T)": 4.33, "ZBL": 5.41, "Kr–C": 4.76, "Molière": 5.2}, "formulas'_errors_in_%_of_r²SCAN's_area": {"ZBL": 25.1, "Kr–C": 9.9, "Molière": 20.1}, "nuclear_stopping": {"Zn on Ta": {"energy_in_the_laboratory_eV": 136, "eV_Å²": {"r²SCAN": 230.0, "ZBL": 287.0}}, "Ta on Zn": {"energy_in_the_laboratory_eV": 377, "eV_Å²": {"r²SCAN": 636.0, "ZBL": 796.0}}}}, {"energy_eV": 300, "area_Å²": {"r²SCAN": 2.77, "LDA": 2.76, "PBE0": 2.78, "ωB97M-V": 2.78, "Hartree–Fock": 2.78, "MP2": 2.76, "CCSD(T)": 2.77, "ZBL": 3.36, "Kr–C": 3.05, "Molière": 3.46}, "formulas'_errors_in_%_of_r²SCAN's_area": {"ZBL": 21.3, "Kr–C": 10.0, "Molière": 24.7}, "nuclear_stopping": {"Zn on Ta": {"energy_in_the_laboratory_eV": 408, "eV_Å²": {"r²SCAN": 442.0, "ZBL": 536.0}}, "Ta on Zn": {"energy_in_the_laboratory_eV": 1130, "eV_Å²": {"r²SCAN": 1220.0, "ZBL": 1480.0}}}}, {"energy_eV": 1000, "area_Å²": {"r²SCAN": 1.6, "LDA": 1.6, "PBE0": 1.6, "ωB97M-V": 1.6, "Hartree–Fock": 1.6, "ZBL": 1.87, "Kr–C": 1.72, "Molière": 2.02}, "formulas'_errors_in_%_of_r²SCAN's_area": {"ZBL": 16.8, "Kr–C": 7.6, "Molière": 26.5}, "nuclear_stopping": {"Zn on Ta": {"energy_in_the_laboratory_eV": 1361, "eV_Å²": {"r²SCAN": 849.0, "ZBL": 992.0}}, "Ta on Zn": {"energy_in_the_laboratory_eV": 3768, "eV_Å²": {"r²SCAN": 2350.0, "ZBL": 2740.0}}}}, {"energy_eV": 3000, "area_Å²": {"r²SCAN": 0.903, "LDA": 0.901, "PBE0": 0.903, "ωB97M-V": 0.903, "Hartree–Fock": 0.903, "ZBL": 1.01, "Kr–C": 0.934, "Molière": 1.11}, "formulas'_errors_in_%_of_r²SCAN's_area": {"ZBL": 11.4, "Kr–C": 3.5, "Molière": 22.6}, "nuclear_stopping": {"Zn on Ta": {"energy_in_the_laboratory_eV": 4084, "eV_Å²": {"r²SCAN": 1440.0, "ZBL": 1600.0}}, "Ta on Zn": {"energy_in_the_laboratory_eV": 11303, "eV_Å²": {"r²SCAN": 3980.0, "ZBL": 4430.0}}}}]}, "electronic_states": {"about": "In r²SCAN. The screening is the energy as a share of the bare nuclei's repulsion. The spin is the excess of electrons with one spin over those with the other, or 2S. Where S² is well over S(S + 1), the determinant mixes several spin states, and its spin needn't be the true ground state's. Other methods' spins are given where their lowest configuration's differs. A dipole is positive if the second atom's end is. The next configuration's energy is over the lowest's, and is given only where one that was run lies within 1 eV. It has to differ in its numbers of σ, π, δ or φ electrons, or of doubly filled orbitals.", "values": [{"distance_Å": 0.35, "screening": 0.0857, "electrons": "37 σ, 42 π, 20 δ, 4 φ", "spin": 3, "S²": 3.76, "highest_filled_level_eV": -5.79, "dipole_D": 0.13, "next_configuration_eV": 0.82, "starts_tried": 11}, {"distance_Å": 0.4, "screening": 0.0659, "electrons": "36 σ, 43 π, 20 δ, 4 φ", "spin": 1, "S²": 0.76, "highest_filled_level_eV": -5.98, "dipole_D": 1.79, "starts_tried": 10}, {"distance_Å": 0.45, "screening": 0.0518, "electrons": "36 σ, 43 π, 20 δ, 4 φ", "spin": 1, "S²": 0.75, "highest_filled_level_eV": -5.24, "dipole_D": 2.08, "starts_tried": 12}, {"distance_Å": 0.5, "screening": 0.0413, "electrons": "36 σ, 43 π, 20 δ, 4 φ", "spin": 1, "S²": 0.76, "highest_filled_level_eV": -4.64, "dipole_D": 2.34, "next_configuration_eV": 0.64, "starts_tried": 16}, {"distance_Å": 0.6, "screening": 0.0264, "electrons": "37 σ, 42 π, 20 δ, 4 φ", "spin": 3, "S²": 3.76, "highest_filled_level_eV": -4.36, "dipole_D": 3.79, "starts_tried": 19}, {"distance_Å": 0.7, "screening": 0.0167, "electrons": "38 σ, 42 π, 19 δ, 4 φ", "spin": 3, "S²": 3.76, "highest_filled_level_eV": -4.58, "dipole_D": 4.0, "starts_tried": 17}, {"distance_Å": 0.8, "screening": 0.0109, "electrons": "38 σ, 42 π, 19 δ, 4 φ", "spin": 3, "S²": 3.77, "highest_filled_level_eV": -3.88, "dipole_D": 3.76, "spin_in_other_methods": {"Hartree–Fock": 5}, "next_configuration_eV": 0.47, "starts_tried": 18}, {"distance_Å": 0.9, "screening": 0.0073, "electrons": "39 σ, 42 π, 18 δ, 4 φ", "spin": 5, "S²": 8.76, "highest_filled_level_eV": -4.37, "dipole_D": 1.86, "spin_in_other_methods": {"LDA": 3}, "next_configuration_eV": 0.09, "starts_tried": 23}, {"distance_Å": 1.0, "screening": 0.00499, "electrons": "39 σ, 42 π, 18 δ, 4 φ", "spin": 5, "S²": 8.76, "highest_filled_level_eV": -4.45, "dipole_D": 2.17, "next_configuration_eV": 0.25, "starts_tried": 19}, {"distance_Å": 1.1, "screening": 0.00344, "electrons": "39 σ, 42 π, 18 δ, 4 φ", "spin": 5, "S²": 8.76, "highest_filled_level_eV": -4.5, "dipole_D": 2.34, "next_configuration_eV": 0.34, "starts_tried": 19}, {"distance_Å": 1.2, "screening": 0.00238, "electrons": "39 σ, 42 π, 18 δ, 4 φ", "spin": 5, "S²": 8.76, "highest_filled_level_eV": -4.53, "dipole_D": 2.4, "next_configuration_eV": 0.4, "starts_tried": 17}, {"distance_Å": 1.3, "screening": 0.00166, "electrons": "39 σ, 42 π, 18 δ, 4 φ", "spin": 5, "S²": 8.76, "highest_filled_level_eV": -4.54, "dipole_D": 2.4, "next_configuration_eV": 0.42, "starts_tried": 17}, {"distance_Å": 1.4, "screening": 0.00116, "electrons": "39 σ, 42 π, 18 δ, 4 φ", "spin": 5, "S²": 8.76, "highest_filled_level_eV": -4.55, "dipole_D": 2.32, "next_configuration_eV": 0.37, "starts_tried": 19}, {"distance_Å": 1.5, "screening": 0.00082, "electrons": "39 σ, 42 π, 18 δ, 4 φ", "spin": 5, "S²": 8.76, "highest_filled_level_eV": -4.27, "dipole_D": 2.14, "next_configuration_eV": 0.29, "starts_tried": 20}, {"distance_Å": 1.6, "screening": 0.000577, "electrons": "39 σ, 42 π, 18 δ, 4 φ", "spin": 5, "S²": 8.76, "highest_filled_level_eV": -3.99, "dipole_D": 1.88, "next_configuration_eV": 0.25, "starts_tried": 19}, {"distance_Å": 1.8, "screening": 0.000272, "electrons": "39 σ, 42 π, 18 δ, 4 φ", "spin": 5, "S²": 8.76, "highest_filled_level_eV": -3.62, "dipole_D": 1.26, "next_configuration_eV": 0.28, "starts_tried": 21}, {"distance_Å": 2.0, "screening": 0.000106, "electrons": "39 σ, 42 π, 18 δ, 4 φ", "spin": 5, "S²": 8.76, "highest_filled_level_eV": -3.45, "dipole_D": 0.73, "spin_in_other_methods": {"ωB97M-V": 3, "CCSD(T)": 3}, "next_configuration_eV": 0.03, "starts_tried": 21}, {"distance_Å": 2.2, "screening": 1.2e-05, "electrons": "40 σ, 42 π, 17 δ, 4 φ", "spin": 5, "S²": 8.76, "highest_filled_level_eV": -3.78, "dipole_D": 1.34, "spin_in_other_methods": {"LDA": 3, "ωB97M-V": 3, "CCSD(T)": 3}, "next_configuration_eV": 0.1, "starts_tried": 20}, {"distance_Å": 2.4, "screening": -3.29e-05, "electrons": "40 σ, 42 π, 17 δ, 4 φ", "spin": 5, "S²": 8.76, "highest_filled_level_eV": -3.73, "dipole_D": 1.3, "spin_in_other_methods": {"LDA": 3, "ωB97M-V": 3, "CCSD(T)": 3}, "next_configuration_eV": 0.13, "starts_tried": 20}, {"distance_Å": 2.6, "screening": -4.79e-05, "electrons": "40 σ, 42 π, 17 δ, 4 φ", "spin": 5, "S²": 8.77, "highest_filled_level_eV": -3.66, "dipole_D": 1.22, "spin_in_other_methods": {"LDA": 3, "ωB97M-V": 3, "MP2": 3, "CCSD(T)": 3}, "next_configuration_eV": 0.13, "starts_tried": 21}]}, "convergence_with_the_basis": [{"distance_Å": 0.5, "r²SCAN_eV": {"double_zeta": 2638.5, "triple_zeta": 2603.2, "quadruple_zeta": 2597.4}, "triple_over_quadruple_in_%": 0.2}, {"distance_Å": 0.9, "r²SCAN_eV": {"double_zeta": 260.3, "triple_zeta": 255.8, "quadruple_zeta": 255.1}, "triple_over_quadruple_in_%": 0.3}, {"distance_Å": 1.4, "r²SCAN_eV": {"double_zeta": 26.59, "triple_zeta": 26.2, "quadruple_zeta": 26.06}, "triple_over_quadruple_in_%": 0.5}, {"distance_Å": 1.8, "r²SCAN_eV": {"double_zeta": 4.892, "triple_zeta": 4.762, "quadruple_zeta": 4.733}, "triple_over_quadruple_in_%": 0.6}], "against_VASP": {"about": "How close VASP's PAW files can come. These are other runs than those above: r²SCAN without spin and with Fermi smearing of 0.3 eV, for the pair and its atoms, so that both codes treat spin and occupations alike. The values are free energies. VASP had its PBE-made files, a cubic box of 11 Å and the stated cutoff. Its error is against PySCF with all electrons, and includes those of its frozen cores, its overlapping spheres, its cutoff and its box, and that of PySCF's basis. The box's reached 3.5% in tests with Cs, at 3 eV. VASP's error is given as a percentage only where the all-electron repulsion is over 3 eV. A null is a run that didn't converge or finish, as VASP's may not where its spheres overlap far.", "values": [{"distance_Å": 1.0, "all_electrons_eV": 156.9, "VASP_eV": {"Zn and Ta at 400 eV": 93.37, "Zn and Ta_pv at 400 eV": 176.9, "Zn_sv_GW and Ta_sv_GW at 900 eV": 178.8}, "error_in_%": {"Zn and Ta at 400 eV": -40.5, "Zn and Ta_pv at 400 eV": 12.8, "Zn_sv_GW and Ta_sv_GW at 900 eV": 14.0}}, {"distance_Å": 1.1, "all_electrons_eV": 98.06, "VASP_eV": {"Zn and Ta at 400 eV": 61.46, "Zn and Ta_pv at 400 eV": 113.9, "Zn_sv_GW and Ta_sv_GW at 900 eV": 106.1}, "error_in_%": {"Zn and Ta at 400 eV": -37.3, "Zn and Ta_pv at 400 eV": 16.2, "Zn_sv_GW and Ta_sv_GW at 900 eV": 8.2}}, {"distance_Å": 1.2, "all_electrons_eV": 62.0, "VASP_eV": {"Zn and Ta at 400 eV": 40.45, "Zn and Ta_pv at 400 eV": 72.69, "Zn_sv_GW and Ta_sv_GW at 900 eV": 64.14}, "error_in_%": {"Zn and Ta at 400 eV": -34.8, "Zn and Ta_pv at 400 eV": 17.2, "Zn_sv_GW and Ta_sv_GW at 900 eV": 3.4}}, {"distance_Å": 1.3, "all_electrons_eV": 39.65, "VASP_eV": {"Zn and Ta at 400 eV": 26.77, "Zn and Ta_pv at 400 eV": 45.92, "Zn_sv_GW and Ta_sv_GW at 900 eV": 39.85}, "error_in_%": {"Zn and Ta at 400 eV": -32.5, "Zn and Ta_pv at 400 eV": 15.8, "Zn_sv_GW and Ta_sv_GW at 900 eV": 0.5}}, {"distance_Å": 1.4, "all_electrons_eV": 25.63, "VASP_eV": {"Zn and Ta at 400 eV": 17.99, "Zn and Ta_pv at 400 eV": 28.9, "Zn_sv_GW and Ta_sv_GW at 900 eV": 25.46}, "error_in_%": {"Zn and Ta at 400 eV": -29.8, "Zn and Ta_pv at 400 eV": 12.8, "Zn_sv_GW and Ta_sv_GW at 900 eV": -0.7}}, {"distance_Å": 1.5, "all_electrons_eV": 16.67, "VASP_eV": {"Zn and Ta at 400 eV": 12.28, "Zn and Ta_pv at 400 eV": 18.22, "Zn_sv_GW and Ta_sv_GW at 900 eV": 16.55}, "error_in_%": {"Zn and Ta at 400 eV": -26.4, "Zn and Ta_pv at 400 eV": 9.3, "Zn_sv_GW and Ta_sv_GW at 900 eV": -0.7}}, {"distance_Å": 1.6, "all_electrons_eV": 10.82, "VASP_eV": {"Zn and Ta at 400 eV": 8.388, "Zn and Ta_pv at 400 eV": 11.52, "Zn_sv_GW and Ta_sv_GW at 900 eV": 10.79}, "error_in_%": {"Zn and Ta at 400 eV": -22.5, "Zn and Ta_pv at 400 eV": 6.4, "Zn_sv_GW and Ta_sv_GW at 900 eV": -0.4}}, {"distance_Å": 1.8, "all_electrons_eV": 4.298, "VASP_eV": {"Zn and Ta at 400 eV": 3.65, "Zn and Ta_pv at 400 eV": 4.466, "Zn_sv_GW and Ta_sv_GW at 900 eV": 4.295}, "error_in_%": {"Zn and Ta at 400 eV": -15.1, "Zn and Ta_pv at 400 eV": 3.9, "Zn_sv_GW and Ta_sv_GW at 900 eV": -0.1}}, {"distance_Å": 2.0, "all_electrons_eV": 1.313, "VASP_eV": {"Zn and Ta at 400 eV": 1.179, "Zn and Ta_pv at 400 eV": 1.381, "Zn_sv_GW and Ta_sv_GW at 900 eV": 1.313}}, {"distance_Å": 2.2, "all_electrons_eV": -0.006, "VASP_eV": {"Zn and Ta at 400 eV": -0.028, "Zn and Ta_pv at 400 eV": 0.027, "Zn_sv_GW and Ta_sv_GW at 900 eV": -0.001}}, {"distance_Å": 2.4, "all_electrons_eV": -0.526, "VASP_eV": {"Zn and Ta at 400 eV": -0.524, "Zn and Ta_pv at 400 eV": -0.504, "Zn_sv_GW and Ta_sv_GW at 900 eV": -0.515}}]}, "run_times": ["a free atom's levels in PySCF, in r²SCAN and then Hartree–Fock, to choose its frozen core, 2 runs (1 atoms): 3 to 37 s each on 16 vCPUs (AMD EPYC).", "all-electron runs of a free atom in PySCF: a search of its configurations in r²SCAN, and then LDA, PBE0, ωB97M-V, Hartree–Fock, MP2 and CCSD(T), 2 runs (1 atoms): 11 to 388 s each on 16 vCPUs (AMD EPYC, Intel Xeon).", "all-electron runs of the pair at each distance in PySCF: a search of its configurations in r²SCAN, and then LDA, PBE0, ωB97M-V, Hartree–Fock, MP2 and CCSD(T) (2 atoms): 9,423 s on 32 vCPUs (Intel Xeon).", "a search of the pair's configurations, in all-electron Hartree–Fock in PySCF (2 atoms): 5,137 s on 32 vCPUs (AMD EPYC).", "all-electron runs of a free atom in PySCF, from each high-spin filling of its s and d orbitals: r²SCAN, LDA, PBE0, ωB97M-V, Hartree–Fock, MP2 and CCSD(T) (1 atoms): 281 s on 16 vCPUs (Intel Xeon).", "all-electron r²SCAN single points without spin in PySCF, of the pair and its atoms (2 atoms): 274 s on 16 vCPUs (AMD EPYC)."]}